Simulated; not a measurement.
{"material": "Two layers of MoS₂, parallel, at −1% biaxial strain", "series": ["Two layers of MoS₂, parallel: the biaxial strain changes"], "method": "Plane-wave PAW DFT in VASP, with static nuclei and a dipole correction, for a free-standing stack. It's relaxed in r²SCAN+rVV10 at 380 eV and 12×12 k-points, and again in each of rev-vdW-DF2, optB86b-vdW and LDA, on that method's own lattice. The lattice is the lone layer's, with the stated strain (positive is tensile). HSE06-D3(BJ) gives single points on the r²SCAN+rVV10 structures, at 350 eV and 9×9 k-points. Levels are generalised Kohn–Sham ones, on the mesh and the lines of symmetry, or for HSE06 on its mesh and at the main method's edges and valleys. Spin–orbit coupling is left out unless it's named, and starts with spin were tried in r²SCAN+rVV10. Each layer's type of structure is assumed, and it may never have been made in that form. The whole upper layer is shifted along the cell's long diagonal, and at each shift only its mean place in the plane is held. Each stacking keeps its symmetry, which in the hollows is threefold. Barriers and stresses are read from a Fourier series through those energies and slopes. Real bilayers switch by moving their walls, so the barrier gives no coercive field. The FFT grids are set by hand, so that compared runs share them, and VASP warns wherever one is under its accurate size.", "definitions": "In the eclipsed stacking the facing anions lie over each other, and the hollow ones are a third and two thirds of the cell's long diagonal from it. A stacking's letters are its planes' sites from the bottom, with capitals for the anions and a space between layers. Two layers are parallel if the sites run the same way from the first plane of each to its second. The binding energy is against the layers alone on the same lattice, per area of one interface, and a spacing is between the facing planes of atoms. The potential's step is the electrostatic potential in the vacuum above less that below, and so is positive where the dipole points up. An electron's vacuum level is that much higher below than above. The polarisation is the dipole per area, which is ε₀ times the step. The moved electrons are those that cross the middle of a gap as the layers are put together.", "known_errors": ["Against measurements, r²SCAN+rVV10's mean absolute error, as a share of their mean, is 16% for the steps of BN's and four dichalcogenides' parallel stacks of 2 to 6 layers (chiefly Wang et al., arXiv:2108.07659, and Cao et al., arXiv:2407.20303; 14 values, mostly too low; 18% in changes between like cases, with 13 of 16 the right way; mark met); 2.8% for a BN bilayer's steps up to 1.7 GPa (arXiv:2609.30491; 5 values, mostly too high; 13% in changes between like cases, with 10 of 10 the right way; mark met); 6% for the splittings at K between the layers of WSe₂ (2 values; 36% in changes between like cases, with 1 of 1 the right way; mark met); 7% for bilayers' shear modes (10 values, mostly too low; 29% in changes between like cases, with 4 of 4 the right way; mark met); 6% for their breathing modes (7 values, mostly too low; 48% in changes between like cases, with 5 of 5 the right way; mark met); 51% for a shear wall's width in WS₂ (Weston et al., arXiv:1911.12664, who don't define it; 1 value, too high; mark missed); 0.3% for hexagonal layers' lattice constants, against their bulk crystals' (11 values, mostly too high; 2.2% in changes between like cases, with 53 of 53 the right way; mark met); 1.6% for the distances between layers' middles, against their bulk crystals' (13 values, mostly too high; 3.4% in changes between like cases, with 67 of 67 the right way; mark met). The marks are our own, and were set beforehand.", "Barriers and binding energies weren't checked against measurements. In an early sample of these bilayers, the bridge's energy differs from the RPA's by 6% (40 cases, and 30% at worst) in r²SCAN+rVV10, and by 77% (40 cases, mostly above, and 124% at worst) in HSE06-D3(BJ). Neither the RPA nor HSE06-D3(BJ) has its own spacings, on which that energy depends steeply.", "The LDA has no long-range dispersion. Its binding energies in an early sample of bilayers differ from r²SCAN+rVV10's by 34% (144 cases, mostly below, and 50% at worst).", "In an early sample, Quantum ESPRESSO differs from VASP by 7% (47 cases, mostly below, and at worst −9.9 against +1.9 mV) in the step, and 11% (56 cases, mostly below, and 18% at worst) in the bridge's energy. Each such percentage is the sum of the differences' sizes over the sum of the values'. A later case can differ by more than the sample's worst.", "A Janus layer's own step differs between the codes through Quantum ESPRESSO's potentials, which were made for PBE. In one MoSSe layer its step is 11% under VASP's with PseudoDojo's and 5% over with SG15's, while harder potentials move VASP's by under 2%.", "Band edges and gaps weren't checked against measurements. These methods' gaps, HSE06's included, are usually under a free layer's quasiparticle gap."], "layers_from_the_bottom": [{"layer": "MoS₂", "structure": "trigonal prismatic (H)", "r²SCAN+rVV10": {"own_lattice_constant_A": 3.171, "strain_percent": -1.0, "size_of_its_own_step_V": 0.0}}], "symmetry": "The two hollow stackings are each other's mirror images, with the same energy and opposite dipoles. So only the first is listed, and the bridge and the eclipsed stacking have no vertical dipole.", "lattice_constant_A": {"r²SCAN+rVV10": 3.139, "rev-vdW-DF2": 3.132, "optB86b-vdW": 3.129, "LDA": 3.089}, "binding_energy_in_the_lower_hollow_meV_per_A2": {"r²SCAN+rVV10": 21.72, "LDA": 12.6}, "stackings": {"first hollow": {"sites": "AbA BcB", "spacing_A": {"r²SCAN+rVV10": 3.125, "rev-vdW-DF2": 3.038, "optB86b-vdW": 3.061, "LDA": 2.91}, "potential's_step_mV": {"r²SCAN+rVV10": -51.2, "rev-vdW-DF2": -59.3, "optB86b-vdW": -54.9, "LDA": -79.5, "HSE06-D3(BJ)": -47.0}, "upward_force_left_on_the_upper_layer_eV_per_A_per_cell": {"HSE06-D3(BJ)": -0.123}, "electrons_moved_up_1e12_per_cm2": {"r²SCAN+rVV10": [1.59]}, "rise_of_the_mean_potential_at_the_atoms_between_the_layers_mV": {"r²SCAN+rVV10": -50.0, "rev-vdW-DF2": -57.0, "rev-vdW-DF2 with spin–orbit coupling": -56.9, "optB86b-vdW": -53.0, "LDA": -76.3, "HSE06": -45.8}, "shear_mode_of_rigid_layers_per_cm": {"r²SCAN+rVV10": 20.9, "rev-vdW-DF2": 22.3, "optB86b-vdW": 21.6, "LDA": 25.6}, "breathing_mode_of_rigid_layers_per_cm": {"r²SCAN+rVV10": 35.8, "rev-vdW-DF2": 36.7, "optB86b-vdW": 35.8, "LDA": 37.2}, "gap_eV": {"r²SCAN+rVV10": 1.516, "rev-vdW-DF2": 1.33, "rev-vdW-DF2 with spin–orbit coupling": 1.3, "optB86b-vdW": 1.363, "LDA": 1.234, "HSE06": 1.985}, "valence_and_conduction_edges_against_the_vacuum_above_eV": {"r²SCAN+rVV10": [-5.809, -4.292], "rev-vdW-DF2": [-5.813, -4.484], "rev-vdW-DF2 with spin–orbit coupling": [-5.81, -4.51], "optB86b-vdW": [-5.787, -4.424], "LDA": [-5.735, -4.502], "HSE06": [-6.057, -4.072]}, "their_places": {"r²SCAN+rVV10": ["Γ, with 47% and 53% on the layers from the bottom", "0.53 of the way from Γ to K, with 59% and 41% on the layers from the bottom"], "rev-vdW-DF2 with spin–orbit coupling": ["Γ, with 47% and 53% on the layers from the bottom", "0.53 of the way from Γ to K, with 60% and 40% on the layers from the bottom"], "HSE06": ["Γ, with 47% and 53% on the layers from the bottom", "K, with 100% and 0% on the layers from the bottom"]}, "splitting_of_the_top_two_filled_levels_at_K_meV": {"r²SCAN+rVV10": 55.0, "rev-vdW-DF2": 64.0, "rev-vdW-DF2 with spin–orbit coupling": 64.0, "optB86b-vdW": 59.0, "LDA": 87.0, "HSE06": 51.0}}, "bridge": {"sites": "midway between the hollows", "energy_over_the_first_hollow_meV_per_cell": {"r²SCAN+rVV10": 13.89, "LDA": 18.63, "HSE06-D3(BJ)": 24.59}, "spacing_A": {"r²SCAN+rVV10": 3.231, "LDA": 3.06}, "upward_force_left_on_the_upper_layer_eV_per_A_per_cell": {"HSE06-D3(BJ)": -0.114}}, "eclipsed": {"sites": "AbA AbA", "energy_over_the_first_hollow_meV_per_cell": {"r²SCAN+rVV10": 65.91, "optB86b-vdW": 66.18, "LDA": 66.44, "HSE06-D3(BJ)": 114.08}, "spacing_A": {"r²SCAN+rVV10": 3.716, "rev-vdW-DF2": 3.634, "optB86b-vdW": 3.642, "LDA": 3.663}, "upward_force_left_on_the_upper_layer_eV_per_A_per_cell": {"HSE06-D3(BJ)": -0.093}}}, "sliding_between_the_hollows": {"change_in_the_step_from_the_first_to_the_second_mV": {"r²SCAN+rVV10": 102.4, "rev-vdW-DF2": 118.5, "optB86b-vdW": 109.7, "LDA": 159.1, "HSE06-D3(BJ)": 94.0}, "half_the_change_in_polarisation_pC_per_m": {"r²SCAN+rVV10": 0.453, "rev-vdW-DF2": 0.525, "optB86b-vdW": 0.486, "LDA": 0.704, "HSE06-D3(BJ)": 0.416}, "methods_agree_on_that_change's_sign": "yes", "barrier_from_the_lower_hollow_meV_per_cell": {"r²SCAN+rVV10": 13.89, "LDA": 18.63}, "barrier_from_the_lower_hollow_meV_per_A2": {"r²SCAN+rVV10": 1.627, "LDA": 2.255}, "largest_shear_stress_out_of_the_lower_hollow_MPa": {"r²SCAN+rVV10": 453.0, "optB86b-vdW": 489.0, "LDA": 649.0}}, "lone_wall_between_opposite_domains": {"model": "These are worked out from each method's sliding curve and the layer's stiffness, by the continuum Frenkel–Kontorova model of two flat sheets that share the strain, and not from a cell with a wall in it. A shear wall runs along the slip, and a tensile one across it. The width is the slip over its steepest gradient.", "layer's_C11_and_C12_N_per_m": {"r²SCAN+rVV10": [155.1, 38.1], "rev-vdW-DF2": [148.4, 34.1], "optB86b-vdW": [149.3, 34.4], "LDA": [157.6, 35.3]}, "shear_wall's_energy_eV_per_nm": {"r²SCAN+rVV10": 0.934, "rev-vdW-DF2": 0.979, "optB86b-vdW": 0.956, "LDA": 1.119}, "shear_wall's_width_nm": {"r²SCAN+rVV10": 4.29, "rev-vdW-DF2": 3.99, "optB86b-vdW": 4.1, "LDA": 3.67}, "tensile_wall's_energy_eV_per_nm": {"r²SCAN+rVV10": 1.521, "rev-vdW-DF2": 1.578, "optB86b-vdW": 1.542, "LDA": 1.797}, "tensile_wall's_width_nm": {"r²SCAN+rVV10": 6.99, "rev-vdW-DF2": 6.43, "optB86b-vdW": 6.61, "LDA": 5.89}}, "r²SCAN+rVV10_along_the_long_diagonal": {"shift_from_the_eclipsed_stacking_A": [0.0, 0.906, 1.813, 2.266, 2.719], "energy_meV_per_cell": [65.91, 41.46, 0.0, 7.93, 13.89], "spacing_A": [3.716, 3.462, 3.125, 3.184, 3.231], "potential's_step_mV": [0.0, -8.7, -51.2, -32.9, 0.0]}, "r²SCAN+rVV10_structure_in_the_first_hollow": {"cell_A": [[2.7189, -1.5697, 0.0], [2.7189, 1.5697, 0.0], [0.0, 0.0, 24.0]], "fractional_positions": {"S": "0.0000 0.0000 0.3042; 0.0000 0.0000 0.4349; 0.3333 0.3333 0.5651; 0.3333 0.3333 0.6959", "Mo": "0.3333 0.3333 0.3695; 0.6667 0.6667 0.6305"}}, "run_times": ["r²SCAN+rVV10 relaxation in VASP, 8 runs (3 to 6 atoms): 66 to 228 s each on 8 vCPUs (AMD EPYC, Intel Xeon).", "r²SCAN+rVV10 relaxation in VASP, 4 runs (6 atoms): 204 to 309 s each on 16 vCPUs (AMD EPYC).", "r²SCAN+rVV10 single point and bands in VASP (6 atoms): 167 s on 16 vCPUs (AMD EPYC).", "r²SCAN+rVV10 single points in VASP (6 atoms): 513 s on 8 vCPUs (AMD EPYC).", "rev-vdW-DF2 relaxation in VASP, 10 runs (3 to 6 atoms): 16 to 301 s each on 8 vCPUs (AMD EPYC, Intel Xeon).", "rev-vdW-DF2 single point and bands in VASP (6 atoms): 136 s on 8 vCPUs (AMD EPYC).", "rev-vdW-DF2 single point and bands with spin–orbit coupling in VASP (6 atoms): 234 s on 16 vCPUs (AMD EPYC).", "rev-vdW-DF2 single points in VASP (6 atoms): 207 s on 8 vCPUs (AMD EPYC).", "optB86b-vdW relaxation in VASP, 10 runs (3 to 6 atoms): 32 to 226 s each on 8 vCPUs (AMD EPYC, Intel Xeon).", "optB86b-vdW single point and bands in VASP (6 atoms): 125 s on 8 vCPUs (AMD EPYC).", "optB86b-vdW single points in VASP (6 atoms): 186 s on 8 vCPUs (AMD EPYC).", "LDA relaxation in VASP, 10 runs (3 to 6 atoms): 22 to 142 s each on 8 vCPUs (AMD EPYC, Intel Xeon).", "LDA single point and bands in VASP (6 atoms): 131 s on 8 vCPUs (AMD EPYC).", "LDA single points in VASP (6 atoms): 165 s on 8 vCPUs (AMD EPYC).", "HSE06-D3(BJ) single point in VASP, 3 runs (6 atoms): 581 to 1,004 s each on 32 vCPUs (AMD EPYC).", "r²SCAN+rVV10 single points with spin in VASP (6 atoms): 407 s on 8 vCPUs (AMD EPYC).", "r²SCAN+rVV10 single points of the layers, together and alone, in VASP (6 atoms): 316 s on 8 vCPUs (AMD EPYC)."]}